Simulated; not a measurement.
{"formula": "YPd9Ga2", "space_group": "P4/mmm", "property": "optical response and colour of a metal", "method": {"name": "r²SCAN", "program": "dft", "known_error": "In our tests on 21 metals, its reflectance near 633 nm missed the measured one by 4 percentage points in the median, but by 19 to 28 in copper, TiN and AuAl₂, and in an earlier test by 38 in VN."}, "notes": ["The spectrum is that of independent particles, without local fields or spin–orbit coupling. The free electrons' damping isn't calculated, but taken as 0.1 eV. The transitions between bands are smeared by 0.1 eV, and their lifetimes, which would smooth peaks and dips, are left out.", "A reflectance is a flat surface's at normal incidence, and the colour is that of its mirror reflection in daylight. They and ε are means over polarisations. The film is free-standing and has that mean ε, and the sunlight is AM1.5G. The sphere is far smaller than the wavelength, and a value for a range is a mean over photon energy. The dip is the lowest clear local minimum from 390 to 750 nm, and its place is only rough.", "The lowest plasmon is taken as the first energy at which ε₁ rises through zero with an ε₂ under 2, or under 5 if that zero is sharp."], "structure": {"cell": {"a": 4.017, "c": 11.541}, "sites": [["Y", "1a", 0, 0, 0], ["Pd", "1c", 0.5, 0.5, 0], ["Pd", "2e", 0, 0.5, 0.5], ["Pd", "2h", 0.5, 0.5, 0.3398], ["Pd", "4i", 0, 0.5, 0.1827], ["Ga", "2g", 0, 0, 0.3427]], "relaxed_in": "r²SCAN", "starting_structure": "a calculated one from the Alexandria database"}, "values": {"unscreened_plasma_energy_of_free_electrons_eV": 3.51, "least_unscreened_plasma_energy_over_polarisations_eV": 2.99, "polarisation_of_plasmon_and_onset": "across c", "lowest_plasmon_eV": null, "interband_onset_eV": null, "reflectance_percent": {"450 nm": 62, "550 nm": 56, "633 nm": 55, "650 nm": 56}, "permittivity_at_633_nm": {"ε1": 1.2, "ε2": 23}, "dip_in_reflectance": {"wavelength_nm": 610, "reflectance_percent": 55}, "interband_ε2": {"0.5 eV": 50, "0.75 eV": 46, "1 eV": 34, "1.25 eV": 34, "1.5 eV": 30, "2 eV": 23, "3 eV": 12, "5 eV": 7.1}, "colour_CIELAB": {"L*": 80, "a*": -1, "b*": -4, "C*": 5}, "sunlight_absorbed_by_an_opaque_piece_percent": 40, "daylight_through_a_10_nm_film_percent": 18, "width_of_hyperbolic_range_eV": 0.0, "absorption_of_a_small_sphere_in_water_um2_per_um3": {"400 to 700 nm": 14, "700 to 1350 nm": 4.4}, "mean_interband_ε2_from_800_to_2500_nm": 38}, "ground_state": {"method": "r²SCAN", "program": "dft", "energy_above_hull_meV_per_atom": 41, "magnetic_order": "none"}, "notes_on_the_results": {"notes": ["The free electrons' plasma energy is 3.51 eV (3.7 across c and 3.0 along c). The plasmon is given for light polarised across c, where the crystal conducts best. That polarisation's ε₁ first rises through zero at 1.02 eV, but with an ε₂ of 29 that is too damped to count as a plasmon. That polarisation has no plasmon up to 24 eV.", "For light polarised across c, the ε₂ of the transitions between bands is already over 1 at 0.3 eV, the lowest energy that is looked at, so no onset is given.", "At 633 nm, depending on the polarisation, it reflects 56% across c and 53% along c, a contrast of 2 points by the unrounded values.", "The absorption of a small sphere of it in water has no strong, clear peak between 0.5 and 5 eV, but rises to 74 μm² per μm³ by 5 eV. The sphere's plasmon needs ε₁ near −3.5 and a small ε₂.", "From 1.20 eV to 1.72 eV, ε₁ is negative for one polarisation and positive for another, and that is the widest of several such stretches. But to count as hyperbolic it has to be larger in size than ε₂ in both, and no such range is 0.05 eV wide. Within that stretch it comes nearest at 1.48 eV, where ε is 9.6 + 30i across c and −9.4 + 30i along c."]}, "run_times": {"this_property": ["r²SCAN single point with independent-particle optics (12 atoms, 324 k-points, 162-point k-mesh for the optics, 208 bands, k·p interpolation between the k-points): 4.4 min on 4 vCPUs (Intel Xeon)."]}}